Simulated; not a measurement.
{"subject": "A step of wet etching: the Si–Si bond of SiH(OH)₂–SiH₃, attacked in water by H₂O₂ with HF, as an oxidant, with 3 further water molecules", "context": "The cluster is a free molecule that stands for one site of silicon, with no lattice to hold it. The etchant is met in mixtures of HF and H₂O₂. Clusters and etchants are crossed systematically, so this needn't be a workable etch, and one step's rate isn't a film's etch rate.", "cluster_smiles": "O[SiH:1](O)[SiH3:2]", "etchant_smiles": "[OH:3][OH:4].F", "numbered_atoms": "1 is the centre, 2 leaves it, and 3 or an atom like it attacks, and parts from 4. Protons on N, O, S and halogens are free to move, so the names are of the starting forms.", "total_charge": 0, "method": {"search": "A learned potential (OrbMol-v2), with a correction for the solvent that we fitted to DFT, searched at random for the complexes, intermediates and saddles, with protons passing directly or by way of the other molecules. It kept only paths on which the named etchant breaks the named bond, though a water may bind the centre too, and which leave the cluster's other bonds whole. So an attack by another of the molecules, on another bond or on a capping group may be faster. Most of that search ran on a quicker network that we taught to copy the potential, which then refined the lowest. All structures are closed shells, so no path by way of radicals, or of the solid's own electrons and holes, was searched.", "structures_and_vibrations": "B3LYP-D4 in PySCF, in a C-PCM continuum of water with SMD's radii (but at least 2 Å for metals), then converged the lowest candidates, followed each saddle downhill to both its ends by relaxations in short steps, and gave the vibrations, by differences of its forces. Its basis is def2-SVP on H to F, and def2-TZVP on heavier atoms without the main groups' f functions, with diffuse functions on N, chalcogens and halogens. Every structure, vibration and energy here is from DFT or beyond. ", "energies": "Final energies are single points by PySCF, in the def2-TZVPD basis with density fitting, in SMD's continuum of water at 25 °C, with SMD18's radii for Br and I and at least 2 Å for each metal. Elements past Kr have def2's scalar-relativistic core potentials, and there is no other relativity, no spin–orbit coupling and no counterpoise correction. The second continuum is C-PCM, with 1.2 times the van der Waals radii (1.32 Å for H, and at least 2.4 Å for metals) and no surface tensions. The values in a vacuum are on the same structures. There most ions with two or more negative charges don't bind their last electrons, which only the basis holds in. CCSD(T) is a composite estimate of its basis limit in a vacuum, with ωB97M-V's solvation energy added: Hartree–Fock in quadruple zeta, MP2's correlation extrapolated from triple and quadruple zeta (both by PySCF), and Psi4's DLPNO-CCSD(T) less its local MP2 in triple zeta, with its normal cut-offs, but for a tight one on pairs and looser ones on triples. The bases are jun-cc-pV(n+d)Z for H, B to F and Al to Cl, cc-pwCVnZ for the d block, and aug-cc-pwCVnZ less its highest diffuse shell for the heavier p block, with core potentials from Cu on. The d block's outer cores and the heavier p block's d shells are correlated, and other cores are frozen. On 14 small reactions of ours, the local approximation was 0.014 eV (0.6% of their mean size) from canonical CCSD(T) on average, and at most 0.04 eV (3%), and bound every complex a little too weakly.", "charges_and_bond_orders": "Charges, Wiberg's bond orders (both in intrinsic atomic orbitals) and frontier levels are ωB97M-V's in SMD. Atoms are numbered by their lines in that point's own structure, and angles are in degrees.", "free_energies": "A free energy adds to each method's energy the zero-point and thermal terms of a rigid rotor and harmonic oscillator, with Grimme's free-rotor entropy for soft modes, at 1 mol/L. Each state is the lowest arrangement that was found for it, with no symmetry number or entropy of conformers, so values are for one bond. Changes of conformer and of hydrogen bonds, the moves of protons away from an intermediate's centre or within the reactants' and products' complexes, and a metal's uptake of water are all taken to be fast.", "barriers_and_rates": "The barrier is the largest rise in free energy along the path, from the separate reactants, their complex, or any intermediate that is reached before that rise's top. B3LYP-D4, with estimated thermal terms, judges which minima off the path are so reached. But where such a minimum seemed deep enough to raise the barrier, and its way in lay within about 30 kJ/mol of that top, ωB97M-V at 25 °C settles it for all methods. Every method's barrier is along the path that is lowest by ωB97M-V, which needn't be its own lowest. Rates are Eyring's, with no tunnelling or recrossing. The continuum is that of pure water at 25 °C at every temperature, which is a rough stand-in for a hot or concentrated bath, and its own entropy is counted in the energy. Bringing molecules together costs a gas's entropy here, so a barrier from the separate reactants probably grows too fast with temperature, by roughly 15 kJ/mol in 100 K, and these rates give no reliable activation energy."}, "known_errors": "These calculations missed their check against measurements, in every method. On 31 measured rates of molecules in water, ωB97M-V's barriers are 13 kJ/mol (17%) off on average, which is over a hundredfold in rate. It orders 49 of 53 clearly different pairs of molecules' rates rightly, but its differences are about as far off as the measured ones are large. Against 19 etch rates of Si, Ge and their compounds, each taken as one site's barrier, it's 27 kJ/mol (30%) off, and orders only 16 of 21 clear pairs rightly, so it doesn't predict selectivities. Its 22 activation energies are 30 kJ/mol (51%) too low on average. No molecule tested an oxidation, fluoride's attack on Si, or any bond of Si or Ge but Si–O, and nothing tested HfO₂, ZrO₂, a low-k film or any III–V compound but AlN. For Si–Si and Si–H bonds, ωB97M-V's barriers are 4 kJ/mol (5%) off on average against five etch rates of silicon, in baths with no oxidant. In our oxidations by peroxides, ωB97M-V is on average 14 kJ/mol (about 12% of the barrier) above CCSD(T) at 100 highest saddles whose O–O is over 1.7 Å, by up to 49, but on average level with it at 292 shorter ones. So a barrier with a long O–O is probably too high, and its choice between two mechanisms with unlike O–O lengths is unreliable. The products' complex is the lowest oxidised form that was found, which may lie further steps beyond the last saddle. In our own tests, three new searches in place of the one, with an earlier and less thorough way of following them up, moved 102 barriers by 4 kJ/mol (6%) on average, 13 of them by over 10, and by at most 26. Converging and vibrating the structures again in a triple-zeta basis on every atom moved 21 smaller cases' barriers by 1.2 kJ/mol (1.4%) on average, and by at most 4. The forces leave out the grid's response. Adding it, on a finer grid, moved 34 structures' free energies by 0.3 kJ/mol on average (0.4% of a typical barrier), and by at most 3.", "separate_reactants": {"about": "The zero of every level is the cluster alone at 1 mol/L, and the etchant together with its waters at 1 mol/L, each in the continuum. That leaves out the coming together of HF and H₂O₂ from a dilute bath, whose free energy is +10 kJ/mol by ωB97M-V at 1 mol/L, from three waters round each.", "cluster": {"centre": "Si2", "centre's_charge": 1.24, "centre's_neighbours": [{"atoms": "Si2–Si4", "group": "SiH₃, which leaves", "length_ang": 2.342, "bond_order": 0.96, "charge": 0.35}, {"atoms": "Si2–O1", "group": "OH", "length_ang": 1.658, "bond_order": 0.75, "charge": -0.92, "hydrogen_bonds_accepted": 0, "angle_from_the_leaving_atom": 106}, {"atoms": "Si2–O3", "group": "OH", "length_ang": 1.658, "bond_order": 0.75, "charge": -0.92, "hydrogen_bonds_accepted": 0, "angle_from_the_leaving_atom": 106}, {"atoms": "Si2–H6", "group": "H", "length_ang": 1.486, "bond_order": 0.87, "charge": -0.21, "angle_from_the_leaving_atom": 115}], "highest_filled_eV": -10.141, "lowest_empty_eV": 0.832}, "etchant_with_its_waters": {"molecules": "H₂O₂ + HF + 3 H₂O", "highest_filled_eV": -10.851}}, "mechanism": "oxidation in several steps", "lowest_path_found": [{"point": "the reactants' complex", "molecules": "Si₂H₆O₂ + H₂O₂ + HF + 3 H₂O", "free_energy_at_25_C_kJ_per_mol": {"ωB97M-V": 16.2, "PBE0-D3(BJ)": 9.8, "r²SCAN-D4": 9.4, "LC-ωPBE-D3(BJ)": 16.3, "CCSD(T)": 17.5, "ωB97M-V in C-PCM": 16.2}, "energy_without_thermal_terms_by_ωB97M-V_kJ_per_mol": -39.7, "centre": "Si2", "centre's_charge": 1.22, "centre's_neighbours": [{"atoms": "Si2–Si4", "group": "SiH₃, which leaves", "length_ang": 2.349, "bond_order": 0.94, "charge": 0.33}, {"atoms": "Si2–O1", "group": "OH", "length_ang": 1.666, "bond_order": 0.73, "charge": -0.89, "hydrogen_bonds_accepted": 1, "angle_from_the_leaving_atom": 111}, {"atoms": "Si2–O3", "group": "OH", "length_ang": 1.645, "bond_order": 0.79, "charge": -0.93, "hydrogen_bonds_accepted": 0, "angle_from_the_leaving_atom": 106}, {"atoms": "Si2–H12", "group": "H", "length_ang": 1.484, "bond_order": 0.87, "charge": -0.2, "angle_from_the_leaving_atom": 113}]}, {"point": "saddle 1", "what": "Between the two ends of its descents, Si2–O6 forms and H24 moves from O6 to O10.", "unstable_mode_per_cm": "533i", "that_mode_mostly_changes": ["O6–H24", "O10–H24"], "free_energy_at_25_C_kJ_per_mol": {"ωB97M-V": 54.9, "PBE0-D3(BJ)": 50.9, "r²SCAN-D4": 44.9, "LC-ωPBE-D3(BJ)": 52.2, "CCSD(T)": 61.0, "ωB97M-V in C-PCM": 51.6}, "energy_without_thermal_terms_by_ωB97M-V_kJ_per_mol": 12.2, "note": "By ωB97M-V, with the thermal terms, it lies under a neighbouring minimum, and so is no barrier from that side.", "centre": "Si2", "centre's_charge": 1.19, "centre's_neighbours": [{"atoms": "Si2–Si4", "group": "SiH₃, which leaves", "length_ang": 2.356, "bond_order": 0.91, "charge": 0.31}, {"atoms": "Si2–O1", "group": "OH", "length_ang": 1.775, "bond_order": 0.55, "charge": -0.85, "hydrogen_bonds_accepted": 1, "angle_from_the_leaving_atom": 92}, {"atoms": "Si2–O3", "group": "OH", "length_ang": 1.698, "bond_order": 0.67, "charge": -0.87, "hydrogen_bonds_accepted": 1, "angle_from_the_leaving_atom": 120}, {"atoms": "Si2–O6", "group": "OH(O)", "length_ang": 1.981, "bond_order": 0.36, "charge": -0.44, "hydrogen_bonds_accepted": 0, "angle_from_the_leaving_atom": 87}, {"atoms": "Si2–H12", "group": "H", "length_ang": 1.48, "bond_order": 0.87, "charge": -0.2, "angle_from_the_leaving_atom": 123}], "other_changing_bonds": [{"atoms": "O6–H24", "length_ang": 1.209, "bond_order": 0.42}, {"atoms": "O10–H24", "length_ang": 1.21, "bond_order": 0.42}]}, {"point": "intermediate 1", "what": "an adduct", "molecules": "Si₂H₇O₄⁻ + HF + H₃O⁺ + 2 H₂O", "free_energy_at_25_C_kJ_per_mol": {"ωB97M-V": 64.3, "PBE0-D3(BJ)": 58.3, "r²SCAN-D4": 47.3, "LC-ωPBE-D3(BJ)": 65.3, "CCSD(T)": 72.1, "ωB97M-V in C-PCM": 69.8}, "energy_without_thermal_terms_by_ωB97M-V_kJ_per_mol": 6.3, "centre": "Si2", "centre's_charge": 1.22, "centre's_neighbours": [{"atoms": "Si2–Si4", "group": "SiH₃, which leaves", "length_ang": 2.37, "bond_order": 0.89, "charge": 0.29}, {"atoms": "Si2–O1", "group": "OH", "length_ang": 1.888, "bond_order": 0.42, "charge": -0.8, "hydrogen_bonds_accepted": 2, "angle_from_the_leaving_atom": 89}, {"atoms": "Si2–O3", "group": "OH", "length_ang": 1.707, "bond_order": 0.65, "charge": -0.84, "hydrogen_bonds_accepted": 1, "angle_from_the_leaving_atom": 120}, {"atoms": "Si2–O6", "group": "O(O)", "length_ang": 1.79, "bond_order": 0.55, "charge": -0.58, "hydrogen_bonds_accepted": 0, "angle_from_the_leaving_atom": 86}, {"atoms": "Si2–H12", "group": "H", "length_ang": 1.486, "bond_order": 0.85, "charge": -0.22, "angle_from_the_leaving_atom": 125}]}, {"point": "saddle 2", "what": "Between the two ends of its descents, Si4–O6 forms, Si2–Si4 breaks, O5–O6 breaks, H19 moves from O9 to O5 and H23 moves from O8 to O9.", "unstable_mode_per_cm": "390i", "that_mode_mostly_changes": ["O5–O6", "Si4–O6"], "free_energy_at_25_C_kJ_per_mol": {"ωB97M-V": 91.6, "PBE0-D3(BJ)": 73.5, "r²SCAN-D4": 43.5, "LC-ωPBE-D3(BJ)": 107.9, "CCSD(T)": 88.8, "ωB97M-V in C-PCM": 93.6}, "energy_without_thermal_terms_by_ωB97M-V_kJ_per_mol": 35.0, "centre": "Si2", "centre's_charge": 1.33, "centre's_neighbours": [{"atoms": "Si2–Si4", "group": "SiH₃, which leaves", "length_ang": 2.462, "bond_order": 0.68, "charge": 0.29}, {"atoms": "Si2–O1", "group": "OH", "length_ang": 1.787, "bond_order": 0.51, "charge": -0.82, "hydrogen_bonds_accepted": 2, "angle_from_the_leaving_atom": 167}, {"atoms": "Si2–O3", "group": "OH", "length_ang": 1.698, "bond_order": 0.65, "charge": -0.87, "hydrogen_bonds_accepted": 1, "angle_from_the_leaving_atom": 93}, {"atoms": "Si2–O6", "group": "O(O)", "length_ang": 1.7, "bond_order": 0.68, "charge": -0.58, "hydrogen_bonds_accepted": 0, "angle_from_the_leaving_atom": 73}, {"atoms": "Si2–H12", "group": "H", "length_ang": 1.494, "bond_order": 0.81, "charge": -0.23, "angle_from_the_leaving_atom": 94}], "other_changing_bonds": [{"atoms": "Si4–O6", "length_ang": 2.56, "bond_order": 0.14}, {"atoms": "O5–O6", "length_ang": 1.609, "bond_order": 0.81}, {"atoms": "O8–H23", "length_ang": 1.045, "bond_order": 0.62}, {"atoms": "O9–H23", "length_ang": 1.488, "bond_order": 0.21}]}, {"point": "the products' complex", "molecules": "Si₂H₆O₃ + HF + 4 H₂O", "free_energy_at_25_C_kJ_per_mol": {"ωB97M-V": -540.3, "PBE0-D3(BJ)": -521.9, "r²SCAN-D4": -538.0, "LC-ωPBE-D3(BJ)": -529.7, "CCSD(T)": -545.3, "ωB97M-V in C-PCM": -543.1}, "energy_without_thermal_terms_by_ωB97M-V_kJ_per_mol": -601.4, "centre": "Si2", "centre's_charge": 1.68, "centre's_neighbours": [{"atoms": "Si2–Si4", "group": "SiH₃(O), which leaves", "length_ang": 3.172, "bond_order": 0, "charge": 1.04}, {"atoms": "Si2–O1", "group": "OH", "length_ang": 1.641, "bond_order": 0.76, "charge": -0.91, "hydrogen_bonds_accepted": 1}, {"atoms": "Si2–O3", "group": "OH", "length_ang": 1.644, "bond_order": 0.74, "charge": -0.91, "hydrogen_bonds_accepted": 1}, {"atoms": "Si2–O5", "group": "O(Si)", "length_ang": 1.627, "bond_order": 0.74, "charge": -1.02, "hydrogen_bonds_accepted": 0}, {"atoms": "Si2–H12", "group": "H", "length_ang": 1.469, "bond_order": 0.85, "charge": -0.21}]}], "barrier": {"at_25_C_kJ_per_mol": {"ωB97M-V": 91.6, "PBE0-D3(BJ)": 73.5, "r²SCAN-D4": 47.3, "LC-ωPBE-D3(BJ)": 107.9, "CCSD(T)": 88.8, "ωB97M-V in C-PCM": 93.6}, "range_over_the_methods_kJ_per_mol": 60.6, "that_range_as_percent_of_ωB97M-V's_barrier": 66, "by_ωB97M-V_it_runs": "from the separate reactants to saddle 2", "its_parts_by_ωB97M-V_kJ_per_mol": {"energy_in_a_vacuum": 19.4, "the_continuum": 15.6, "zero_point_energy": 2.1, "thermal_enthalpy": -2.9, "minus_T_times_entropy": 57.3}, "the_same_rise_by_the_structures'_B3LYP-D4_kJ_per_mol": 74.9}, "rates": [{"celsius": 25, "barrier_by_ωB97M-V_kJ_per_mol": 91.6, "log10_of_the_rate_per_second_with_1_mol_per_L_of_etchant_with_its_parts_together": {"ωB97M-V": -3.3, "PBE0-D3(BJ)": -0.1, "r²SCAN-D4": 4.5, "LC-ωPBE-D3(BJ)": -6.1, "CCSD(T)": -2.8, "ωB97M-V in C-PCM": -3.6}}, {"celsius": 80, "barrier_by_ωB97M-V_kJ_per_mol": 102.5, "log10_of_the_rate_per_second_with_1_mol_per_L_of_etchant_with_its_parts_together": {"ωB97M-V": -2.3, "PBE0-D3(BJ)": 0.4, "r²SCAN-D4": 4.3, "LC-ωPBE-D3(BJ)": -4.7, "CCSD(T)": -1.9, "ωB97M-V in C-PCM": -2.6}}], "net_reaction": {"about": "That bond's reaction with the neutral reagent, between separate molecules in the continuum with no explicit water, each at 1 mol/L but for water, which is pure. The path's own products may differ from these, as by taking up water. Against eight measured equilibria, ωB97M-V's net reactions are 28 kJ/mol (109%) too favourable for the four in which HF replaces a borate's OH, and 6 (47%) off on average for the rest.", "smiles": "OO + O[SiH](O)[SiH3] >> O + O[SiH](O)O[SiH3]", "free_energy_at_25_C_kJ_per_mol": {"ωB97M-V": -549.2, "PBE0-D3(BJ)": -523.3, "r²SCAN-D4": -539.3, "LC-ωPBE-D3(BJ)": -536.9, "CCSD(T)": -559.4, "ωB97M-V in C-PCM": -551.4}, "energy_without_thermal_terms_by_ωB97M-V_kJ_per_mol": -567.7}, "other_saddles_or_held_points": {"about": "These are the structures' own B3LYP-D4 energies, with no thermal terms, above the reactants' complex. None is on the paths above.", "list": [{"between": ["the reactants' complex", "an adduct"], "is_a_saddle": true, "energy_kJ_per_mol": 58.0, "changing_bonds_ang": ["O–H 1.36", "Si–O 1.92", "O–H 1.26", "F–H 1.04", "O–H 1.54", "O–H 1.03", "O–H 1.17"]}, {"between": ["an adduct", "an adduct"], "is_a_saddle": true, "energy_kJ_per_mol": 58.9, "changing_bonds_ang": ["O–H 1.13", "F–H 1.48", "O–H 1.30", "O–H 1.02"]}, {"between": ["the products' complex", "an adduct"], "is_a_saddle": true, "energy_kJ_per_mol": 71.0, "changing_bonds_ang": ["O–H 1.36", "Si–Si 2.49", "Si–O 2.49", "O–O 1.64", "F–H 1.03", "O–H 1.47", "O–H 1.05"]}, {"between": ["the products' complex", "an adduct"], "is_a_saddle": true, "energy_kJ_per_mol": 82.5, "changing_bonds_ang": ["O–H 1.38", "Si–Si 2.47", "O–H 1.04", "Si–O 2.35", "O–O 1.68", "F–H 1.03", "O–H 1.50"]}]}, "starts_in_the_search": 7905, "series": ["Si–SiH₃, with H or OH on the centre, in which what changes is the number of OH groups on the centre", "SiH(OH)₂–SiH₃ with each etchant"], "structures_ang": {"the separate cluster": ["O -0.580 -1.739 -0.447", "Si -0.658 -0.163 0.062", "O -0.784 -0.036 1.710", "Si 1.394 0.815 -0.506", "H -1.400 -2.255 -0.507", "H -1.851 0.473 -0.554", "H -1.647 -0.178 2.130", "H 1.439 2.221 -0.027", "H 2.509 0.057 0.121", "H 1.578 0.806 -1.981"], "the reactants' complex": ["O 0.377 -1.611 -0.941", "Si 1.022 -1.815 0.581", "O 0.950 -0.426 1.460", "Si 3.295 -2.399 0.476", "O -2.769 -0.953 0.104", "O -2.197 -0.778 -1.206", "F 1.097 0.590 -2.307", "O -1.022 1.606 -1.900", "O -1.429 0.857 1.607", "O -0.936 3.218 0.306", "H 0.751 -0.885 -1.496", "H 0.167 -2.877 1.167", "H 0.078 0.035 1.569", "H 3.469 -3.671 -0.274", "H 3.860 -2.577 1.840", "H 4.066 -1.333 -0.219", "H -2.327 -0.242 0.644", "H -1.308 -1.218 -1.130", "H -0.976 2.231 -1.135", "H 0.177 1.074 -2.128", "H -1.580 0.848 -1.595", "H -1.296 1.753 1.213", "H -1.794 1.004 2.494", "H -0.084 3.633 0.518", "H -1.590 3.935 0.351"], "saddle 1": ["O -0.438 2.194 2.265", "Si 0.381 1.387 0.913", "O -0.994 1.231 -0.071", "Si 1.032 -0.406 2.297", "O 1.201 1.163 -1.813", "O 1.318 0.450 -0.560", "F -2.438 1.430 3.435", "O -1.882 -1.326 -0.627", "O 1.046 -1.973 -3.848", "O 0.659 -1.783 -1.214", "H -1.614 1.741 2.953", "H 1.264 2.531 0.595", "H 0.694 -2.791 -4.234", "H -0.157 -0.911 3.036", "H 1.661 -1.557 1.599", "H 2.005 0.100 3.305", "H 0.234 1.303 -1.876", "H -0.426 3.164 2.252", "H 0.598 -1.261 -4.332", "H -0.327 -1.767 -1.033", "H -1.662 -0.394 -0.387", "H -1.754 1.755 0.226", "H -2.191 -1.736 0.196", "H 1.017 -0.678 -0.872", "H 0.772 -1.865 -2.204"], "intermediate 1": ["O 0.664 0.983 0.322", "Si 1.459 -0.506 -0.521", "O 0.070 -1.370 -0.032", "Si 1.464 0.693 -2.564", "O 2.386 -3.052 -0.622", "O 2.144 -1.870 -1.458", "F 0.082 0.768 2.620", "O -2.336 -0.568 0.279", "O -2.357 -0.326 2.830", "O -1.811 1.790 -0.582", "H 0.341 0.856 1.589", "H 2.563 -0.499 0.475", "H 0.088 -2.304 -0.290", "H 0.071 0.765 -3.090", "H 1.907 2.100 -2.341", "H 2.316 0.128 -3.644", "H 3.317 -2.935 -0.362", "H 1.252 1.756 0.293", "H -1.479 0.121 2.888", "H -2.281 0.393 -0.074", "H -1.382 -0.927 0.140", "H -3.002 0.314 3.172", "H -2.443 -0.487 1.299", "H -0.875 1.659 -0.288", "H -2.155 2.517 -0.040"], "saddle 2": ["O 0.656 1.702 -0.992", "Si 0.285 0.097 -1.684", "O 1.263 -0.739 -0.575", "Si -0.740 -1.974 -2.535", "O -1.950 1.443 -0.490", "O -1.368 0.178 -1.297", "F 1.616 2.318 1.137", "O 0.137 -1.223 1.765", "O -2.113 -0.065 1.736", "O 1.520 0.451 3.109", "H 1.208 2.039 0.241", "H 0.933 0.444 -2.985", "H 2.040 -0.254 -0.250", "H -1.738 -1.766 -3.626", "H -1.392 -2.862 -1.527", "H 0.348 -2.803 -3.153", "H -1.133 1.987 -0.462", "H 0.908 2.375 -1.644", "H -2.103 0.540 0.942", "H 0.713 -0.604 2.355", "H 0.529 -1.136 0.840", "H -2.856 -0.672 1.592", "H -0.813 -0.790 1.739", "H 2.417 0.148 3.323", "H 1.633 1.165 2.441"], "the products' complex": ["O -1.463 -0.180 1.027", "Si -0.207 0.750 1.528", "O 1.220 0.200 0.926", "Si -0.800 3.415 -0.089", "O -0.350 2.292 1.029", "O 0.430 -1.198 -2.135", "F -1.732 -0.427 -1.580", "O 2.030 0.912 -1.649", "O -1.174 -2.954 1.425", "O 1.167 -2.405 0.179", "H -1.633 -0.263 0.052", "H -0.225 0.720 2.996", "H 1.301 -0.772 0.733", "H -2.171 3.122 -0.570", "H -0.763 4.746 0.558", "H 0.143 3.386 -1.233", "H 1.816 0.833 -0.692", "H 0.717 -1.753 -1.363", "H -0.736 -0.787 -1.858", "H 1.026 -0.399 -2.091", "H 1.669 1.771 -1.918", "H -1.399 -1.998 1.416", "H -1.127 -3.195 2.363", "H 0.379 -2.766 0.664", "H 1.883 -3.049 0.283"]}, "run_times": ["search by a learned potential (OrbMol-v2) plus a model of solvation (25 atoms): 819 s on 32 vCPUs (AMD EPYC).", "convergence of saddles, with the descents to their ends, by B3LYP-D4 in C-PCM water, in PySCF, 6 runs (25 atoms): 531 to 990 s each on 8 vCPUs (AMD EPYC).", "relaxation of the lowest candidates by B3LYP-D4 in C-PCM water, in PySCF, 3 runs (25 atoms): 249 to 460 s each on 8 vCPUs (AMD EPYC).", "vibrations by B3LYP-D4 in C-PCM water, in PySCF, 5 runs (25 atoms): 467 to 871 s each on 16 vCPUs (AMD EPYC, Intel Xeon).", "def2-TZVPD single points in PySCF, in four functionals in SMD water, and in ωB97M-V also in C-PCM and a vacuum, 13 runs (3 to 25 atoms): 18 to 1,149 s each on 4 vCPUs (AMD EPYC, Intel Xeon).", "search by a learned potential (OrbMol-v2) plus a model of solvation, 3 runs (3 to 10 atoms): 10 to 215 s each on 4 vCPUs (AMD EPYC).", "relaxation of the lowest candidates by B3LYP-D4 in C-PCM water, in PySCF, 5 runs (3 to 15 atoms): 17 to 135 s each on 4 vCPUs (AMD EPYC).", "vibrations by B3LYP-D4 in C-PCM water, in PySCF, 5 runs (3 to 15 atoms): 7 to 336 s each on 4 vCPUs (AMD EPYC).", "search by a learned potential (OrbMol-v2) plus a model of solvation, 2 runs (11 to 15 atoms): 52 to 381 s each on 16 vCPUs (AMD EPYC)."]}